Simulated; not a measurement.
{"formula": "CuSeS", "space_group": "P2_13", "property": "orbital make-up of the electronic states", "method": {"name": "r²SCAN, with Löwdin's projections of the states", "program": "our DFT code", "known_error": "In our tests on 61 crystals, our DFT code and VASP agreed within 0.05 eV on a centre and 1 point on a share nine times in ten, but another choice of orbitals often changes a share by 10 to 60% of itself, and typically moves a centre by 0.1 eV, or by 0.3 for an early metal's d and 0.7 for a metal's p."}, "notes": ["Our DFT code projects the states on free atoms' orbitals, made orthogonal by Löwdin's method, and our own script averages over energy, so counts and shares are approximate.", "A shell's centre is the mean energy of the middle 80% of its filled states, over all its element's atoms, and its marks are the means around their 10% and 90% points. Its count includes its share of the bonds, so a formally empty shell has one too.", "Energies are from the Fermi level, and states are counted down to −12 eV, or −17 for Se 4p and S 3p. A shell may have gaps between its marks, so its centre is a mean and needn't be a level. Weight in a distant band can pull a mark far out, and the centre too.", "Densities of states are of both spins, and are converged to about 5%, except beside narrow peaks and in dips. Those at the Fermi level are averaged over about 0.1 eV, so beside a steep edge they take in its tail.", "The rest of the states lies in shells that aren't named, such as most elements' outer s, or in no orbital, as between the atoms. Most metals' empty p shells aren't projected on, so their neighbours' counts and shares take in part of that weight.", "These states are calculated without spin–orbit coupling, which would split Se 4p."], "structure": {"cell": {"a": 5.962}, "sites": [["Cu", "4a", 0.0122, 0.0122, 0.0122], ["Se", "4a", 0.3916, 0.3916, 0.3916], ["S", "4a", 0.6032, 0.6032, 0.6032]], "relaxed_in": "r²SCAN", "starting_structure": "a calculated one from the Alexandria database"}, "values": {"filled_shells": {"Cu 3d": {"electrons_per_atom": 9.6, "centre_eV": -2.7, "lower_mark_eV": -4.1, "upper_mark_eV": -1.3}, "Se 4p": {"electrons_per_atom": 4.3, "centre_eV": -3.92, "lower_mark_eV": -7.4, "upper_mark_eV": -0.7}, "S 3p": {"electrons_per_atom": 4.5, "centre_eV": -4.28, "lower_mark_eV": -7.2, "upper_mark_eV": -1.1}}, "states_at_the_fermi_level_per_eV_per_atom": 0.53, "mean_states_per_eV_per_atom_in_ranges_from_the_fermi_level": {"−1.5 to 0 eV": 0.62, "−0.3 to 0 eV": 0.62, "0 to 0.3 eV": 0.49, "0 to 1.5 eV": 0.22}, "shares_at_the_fermi_level_percent": {"Se 4p": 38, "Cu 3d": 30, "S 3p": 27, "the rest": 5}, "states_at_the_fermi_level_per_eV_per_atom_of_its_element": {"Cu 3d": 0.49, "Se 4p": 0.6, "S 3p": 0.44}}, "ground_state": {"method": "r²SCAN", "program": "our DFT code", "energy_above_hull_meV_per_atom": 58, "magnetic_order": "none"}, "notes_on_the_results": {"notes": ["Within 1.5 eV of the Fermi level the density of states, per eV and atom and averaged over about 0.1 eV, is highest (0.76) at −1.45 eV. It stays above half of that from −1.58 to +0.47 eV, which reaches beyond those 1.5 eV. Within 1.5 eV of the Fermi level it is lowest (0.000) at +1.45 eV."]}, "run_times": {"this_property": ["Our DFT code, r²SCAN single point with density of states (12 atoms, 6×6×6 k-mesh, 11×11×11 k-mesh for the density of states): 23 s on 16 vCPUs (Intel Xeon)."]}}